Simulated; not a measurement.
{"about": "The threshold displacement energy is the least kinetic energy that one atom of a crystal has to be given for a defect to be left behind. It decides which ions and electrons damage the crystal in plasma etching, ion implantation and electron microscopy, and it depends strongly on the direction of the kick.", "case": "Ga, bonded to 4 As, in InGaAs2 (CuAu-ordered zinc blende structure), kicked in one direction (random direction 4, along [−0.41 −1 −0.02], 41° from pointing at a bonded neighbour)", "series": ["Displacing Ga, bonded to 4 As, in InGaAs2 (CuAu-ordered zinc blende structure), as the kick's direction (indexed in pseudo-cubic axes) changes", "Displacing an atom X, bonded to 4 Z, in crystals AXZ2 of the CuAu-ordered zinc blende structure, with the kick's direction fixed (random direction 4, along [−0.41 −1 −0.02], 41° from pointing at a bonded neighbour), as the crystal changes"], "method": "Born–Oppenheimer molecular dynamics in r²SCAN, in VASP (plane waves to 300 eV, the PAW files In_d_GW, Ga, As, one mean-value k-point, no spin, and Gaussian smearing of 0.1 eV), in a cell of 144 atoms at the lattice constants of r²SCAN. One atom of the relaxed crystal is given the kick, and our own velocity Verlet integrator moves the atoms on VASP's forces. Friction on the half of the atoms that lie farthest from the kick stands in for the rest of the crystal. A trajectory ends once every atom is back on a site of its own element, though not necessarily its first one, or once the damage has stopped changing. What is left is then relaxed, and counts as damage if an atom is still out of place and the cell lies over 0.5 eV above the perfect one. The kick is raised in strides of 20%, or more while no atom gets far, and the first stride that leaves damage is halved. Where an atom first went over 1.8 bonds and came back, at under two thirds of the threshold, the kicks 9.5% on either side are tried too. In this direction the damage was watched three times as long as in others, since that of one kick had healed, or seemed to change, after the usual time. This ordered crystal stands in for the alloy in chips, which is random.", "limits": "The nuclei are classical and start at rest, with no thermal or zero-point motion, which would blur the threshold. The electrons stay in their lowest state without spin, so excited states and doping play no part. The cell as a whole is neutral, though a vacancy and an interstitial in it can take opposite charges. Damage counts as lasting if it's still there at the end, however small the barrier to its healing, so much of it may not survive at room temperature. A stronger kick doesn't always leave more damage, and a narrow window of damage can be missed between the kicks that were tried, or below them.", "tests_of_the_method": "The cell's size, the friction and the rules for ending a trajectory were tested without DFT, on 180 thresholds in eight classical models of Si, diamond, SiC, GaN, CdTe, quartz and MgO, against longer runs in cells of about 4,000 atoms with no friction, and with the damage relaxed in both. Of the thresholds for any damage, 60% were the same and 86% within 20%, but 8% differed by over a factor of 1.5, and those for a vacancy and an interstitial did about as well. In the same models a search in steps of 9.5% found a lower window of damage in a tenth of the cases, a median 30% lower. The PAW files' errors at short range are from two free atoms' energy in r²SCAN, in VASP at 400 eV, less that with all electrons, in PySCF. Of 24 relaxed vacancy–interstitial pairs that were drawn at random (in Al2O3, AlN, GaAs, Ge, MgO, Si3N4, SiC, SiGe, SiO2), and run for 0.5 ps at about 250 K, 24 lasted. ", "lab_check": "In tetrahedral semiconductors this method passed its check against measurements. It sets r²SCAN's least threshold for a vacancy and an interstitial, over 10 to 16 directions, against one study's least threshold for each atom, as measured by irradiation with electrons: Si in Si, 10.4 against 12.9 eV (−19%, Loferski and Rappaport, Phys. Rev. 111, 432 (1958)); Ge in Ge, 9.52 against 14.5 eV (−34%, Loferski and Rappaport, Phys. Rev. 111, 432 (1958)); C in diamond, 31.1 against 35 eV (−11%, Phys. Rev. B 14, 3690 (1976)); C in SiC (3C), 18 against 21 eV (−14%, Limoge, C. R. Physique 9, 370 (2008)); As in GaAs, 10.4 against 10 eV (+4%, Barry et al., IEEE Trans. Nucl. Sci. 37, 1726 (1990)); P in InP, 10.4 against 8 eV (+30%, Massarani and Bourgoin, Phys. Rev. B 34, 2470 (1986)); Ga in GaN, 23.7 against 19 eV (+25%, IEEE Trans. Nucl. Sci. (2002)). The median error is 19%, against a pass mark of 25%. Of the 13 pairs whose measured values differ by a factor of 1.5 or more, 11 are in the right order, against a mark of 80%, and the error in their log ratios is 32% of those ratios' size, against a mark of 50%. Our rule for an empty site was changed after InP's first results had been seen. That is 7 of the 14 atoms that were planned, and the rest were left out for their cost and their little use in chips. Indium in InP wasn't among them, as its two measurements disagree (3 to 4 eV, and 6.7), but our 10.4 eV is at least 55% over both, and with 6.7 the pairs' order would just miss its mark. Our damage may be among any element and has to last only a picosecond or less, whereas a measurement is put down to one element, and sees only defects that last far longer.", "crystal_in_r²SCAN": {"name": "InGaAs2 (CuAu-ordered zinc blende structure)", "axes_in_which_directions_are_indexed_Å": {"a": [4.153, 4.153, 0.0], "b": [-4.153, 4.153, 0.0], "c": [0.0, 0.0, 5.921]}, "volume_per_atom_Å³": 25.53, "masses_Da": {"In": 114.82, "Ga": 69.72, "As": 74.92}, "shortest_distance_between_the_supercell's_images_Å": 17.2, "the_struck_atom's_bonds_Å": {"As": [2.48, 2.48, 2.48, 2.48]}, "the_struck_atom's_Bader_charge": 0.68, "mean_Bader_charges": {"In": 0.78, "Ga": 0.68, "As": -0.73}}, "direction": {"name": "random direction 4, along [−0.41 −1 −0.02], 41° from pointing at a bonded neighbour", "unit_vector": [0.387, -0.922, -0.019], "atoms_near_its_line": [{"element": "As", "ahead_Å": 0.83, "aside_Å": 2.34}, {"element": "As", "ahead_Å": 1.89, "aside_Å": 1.61}, {"element": "Ga", "ahead_Å": 3.83, "aside_Å": 1.61}, {"element": "As", "ahead_Å": 4.66, "aside_Å": 1.31}]}, "threshold_displacement_energy_in_r²SCAN": {"for_any_lasting_damage": {"eV": 28.4, "between_eV": [27.1, 29.7]}, "for_a_vacancy_and_an_interstitial": {"eV": 28.4, "between_eV": [27.1, 29.7]}, "about": "Each is the middle of the two kicks that it lies between. The second needs an empty site: one that is left over when as many sites as possible are each given an atom of their own, within 0.8 of their shortest bond, or 0.65 for an atom of another element that has a nearer site. The second is usually sought up to three times the first, or 153 eV. The first also counts switched bonds and swapped atoms, if they cost over 0.5 eV. Either counts damage among any of the crystal's elements, and not only the struck one."}, "kicks_tried_in_r²SCAN": [{"kick_eV": 6.91, "outcome": "no damage: the crystal healed", "farthest_move_of_the_struck_atom_Å": 2.43, "most_kinetic_energy_of_another_atom_eV": 1.4, "fs": 310, "steps": 54, "drift_in_energy_as_percent_of_the_kick": 0.6}, {"kick_eV": 8.29, "outcome": "no damage: the crystal healed", "farthest_move_of_the_struck_atom_Å": 2.68, "most_kinetic_energy_of_another_atom_eV": 1.6, "fs": 417, "steps": 70, "drift_in_energy_as_percent_of_the_kick": 0.9}, {"kick_eV": 9.95, "outcome": "no damage: the crystal healed", "farthest_move_of_the_struck_atom_Å": 2.86, "most_kinetic_energy_of_another_atom_eV": 1.7, "fs": 524, "steps": 87, "drift_in_energy_as_percent_of_the_kick": 1.1}, {"kick_eV": 11.9, "outcome": "no damage: the crystal healed", "farthest_move_of_the_struck_atom_Å": 3.16, "most_kinetic_energy_of_another_atom_eV": 2.0, "fs": 830, "steps": 131, "drift_in_energy_as_percent_of_the_kick": -0.7}, {"kick_eV": 14.3, "outcome": "no damage: the crystal healed", "farthest_move_of_the_struck_atom_Å": 3.61, "most_kinetic_energy_of_another_atom_eV": 3.3, "fs": 838, "steps": 136, "drift_in_energy_as_percent_of_the_kick": 0.1}, {"kick_eV": 17.2, "outcome": "no damage: the crystal healed", "farthest_move_of_the_struck_atom_Å": 3.73, "most_kinetic_energy_of_another_atom_eV": 5.0, "fs": 675, "steps": 123, "drift_in_energy_as_percent_of_the_kick": -0.6}, {"kick_eV": 20.6, "outcome": "no damage: the crystal healed", "farthest_move_of_the_struck_atom_Å": 4.18, "most_kinetic_energy_of_another_atom_eV": 7.2, "fs": 1297, "steps": 207, "drift_in_energy_as_percent_of_the_kick": -0.6}, {"kick_eV": 24.8, "outcome": "no damage: the crystal healed, after 2 Ga atoms had changed places", "farthest_move_of_the_struck_atom_Å": 6.53, "most_kinetic_energy_of_another_atom_eV": 10.0, "fs": 2854, "steps": 424, "drift_in_energy_as_percent_of_the_kick": -1.9}, {"kick_eV": 27.1, "outcome": "no damage: the crystal healed", "farthest_move_of_the_struck_atom_Å": 6.34, "most_kinetic_energy_of_another_atom_eV": 11.7, "fs": 2327, "steps": 363, "drift_in_energy_as_percent_of_the_kick": -0.2}, {"kick_eV": 29.7, "outcome": "damage (empty sites: 1 Ga; atoms between sites or sharing one: 1 In; atoms on another element's site: 1 Ga)", "farthest_move_of_the_struck_atom_Å": 7.4, "most_kinetic_energy_of_another_atom_eV": 13.5, "stored_energy_eV": 4.82, "fs": 2750, "steps": 418, "drift_in_energy_as_percent_of_the_kick": -1.4}], "course_of_the_weakest_damaging_kick_in_r²SCAN": {"kick_eV": 29.7, "columns": ["fs", "the struck atom's distance from its site, Å", "its kinetic energy, eV", "the cell's potential energy, eV"], "rows": [[6.24, 0.56, 28.33, 1.36], [8.79, 0.79, 27.0, 2.64], [11.42, 1.01, 25.36, 4.13], [16.92, 1.45, 22.67, 5.76], [25.51, 2.11, 22.06, 4.7], [38.99, 3.09, 15.3, 11.14], [58.03, 3.58, 2.14, 10.78], [85.61, 3.66, 1.4, 10.94], [128.89, 3.63, 0.06, 17.32], [195.79, 3.53, 0.17, 21.09], [289.39, 3.56, 0.18, 20.98], [437.66, 4.21, 0.37, 19.74], [650.85, 4.36, 0.17, 17.41], [980.85, 4.51, 0.12, 14.43], [1463.79, 6.98, 0.61, 9.42], [2194.72, 7.13, 0.02, 7.46]], "highest_potential_energy": {"eV": 22.61, "as_percent_of_the_kick": 76, "fs": 255.8, "the_struck_atom's_distance_from_its_site_Å": 3.57}, "most_kinetic_energy_of_another_atom": {"element": "As", "eV": 13.49, "fs": 54.2}, "closest_approaches_Å": {"As–As": 2.17, "As–Ga": 1.6, "As–In": 1.83, "Ga–Ga": 2.23, "Ga–In": 2.34, "In–In": 2.79}, "error_of_the_PAW_files_for_two_free_atoms_that_close_as_percent_of_the_kick": {"As–As": -0.1, "As–Ga": 0.6, "As–In": 0.0}}, "what_it_leaves_in_r²SCAN": {"kick_eV": 29.7, "the_struck_atom_ends": "on a site of In, 7.1 Å from its start", "empty_sites": [{"element": "Ga", "from_the_struck_atom's_site_Å": 0.0}], "atoms_out_of_place": 2, "those_atoms": [{"atom": "the struck Ga (number 1)", "moved_Å": 7.14, "nearest_site": "In", "from_that_site_Å": 0.06, "from_the_nearest_empty_site_or_its_periodic_image_Å": 7.14, "neighbours_Å": [["As", 2.45], ["As", 2.48], ["As", 2.48], ["As", 2.48]]}, {"atom": "another In (number 44)", "moved_Å": 5.21, "nearest_site": "As", "from_that_site_Å": 2.38, "from_the_nearest_empty_site_or_its_periodic_image_Å": 6.48, "neighbours_Å": [["As", 2.58], ["As", 2.6], ["As", 2.63], ["As", 2.64], ["Ga", 3.09], ["Ga", 3.11], ["In", 3.14], ["Ga", 3.14]]}], "atoms_that_took_a_like_atom's_site": 0, "stored_energy_eV": 4.82, "stored_as_percent_of_the_kick": 16}, "energies_by_method": {"about": "Single points in VASP, without spin, on the r²SCAN structures from the kick of 29.7 eV, each less the perfect cell's energy in the same method. They show how far the methods agree on the energies behind the threshold, and aren't thresholds themselves.", "potential_energy_of_its_highest_frame": {"r²SCAN": {"eV": 22.61}, "PBEsol": {"eV": 19.83, "percent_over_r²SCAN": -12.3}, "RPBE": {"eV": 21.03, "percent_over_r²SCAN": -7.0}, "HSE06": {"eV": 23.01, "percent_over_r²SCAN": 1.8}, "with_other_settings": {"r²SCAN on four k-points": {"eV": 22.46, "percent_over_r²SCAN": -0.7}}, "the_methods_agree_on_its_sign": true}, "energy_stored_in_the_relaxed_damage": {"r²SCAN": {"eV": 4.82}, "PBEsol": {"eV": 4.14, "percent_over_r²SCAN": -14.2}, "RPBE": {"eV": 4.09, "percent_over_r²SCAN": -15.2}, "HSE06": {"eV": 5.04, "percent_over_r²SCAN": 4.5}, "with_other_settings": {"r²SCAN on four k-points": {"eV": 4.84, "percent_over_r²SCAN": 0.4}}, "the_methods_agree_on_its_sign": true}, "spin": "In r²SCAN, a start from parallel moments on the atoms around the damage finds no lower state with spin."}, "projectiles_from_r²SCAN's_threshold_for_any_damage": {"about": "The least energy with which each could hand a free atom of this element 28.4 eV, in one head-on collision. These aren't a real ion's thresholds: it loses energy on its way in and pushes on several atoms at once, but in a compound can hand on more by way of another element's atom.", "ions_eV": {"H": 505.0, "He": 138.0, "B": 61.1, "F": 42.2, "Ar": 30.7, "As": 28.4, "Xe": 31.3}, "electron_keV": 577.0}, "doubts": ["Some of these results are doubtful; see the notes after them."], "structures": {"about": "Lengths are in Å, positions are Cartesian, and atoms are counted from 0.", "primitive_cell": {"symbols": ["In", "Ga", "As", "As"], "cell": [[4.1531, 0.0, 0.0], [0.0, 4.1531, 0.0], [0.0, 0.0, 5.9211]], "positions": [[0.0, 0.0, 0.0], [2.0765, 2.0765, 2.9606], [0.0, 2.0765, 1.5979], [2.0765, 0.0, 4.3232]]}, "struck_atom_of_the_primitive_cell": 1, "supercell_in_primitive_vectors": [[3, 0, 2], [0, 3, 2], [-3, 0, 2]], "struck_atom_of_the_supercell": {"number": 1, "starts_at": [-6.23, 2.077, 14.803]}, "supercell_after_the_kick_of_29.7_eV": {"symbols": ["In", "Ga", "As", "As", "In", "Ga", "As", "As", "In", "Ga", "As", "As", "In", "Ga", "As", "As", "In", "Ga", "As", "As", "In", "Ga", "As", "As", "In", "Ga", "As", "As", "In", "Ga", "As", "As", "In", "Ga", "As", "As", "In", "Ga", "As", "As", "In", "Ga", "As", "As", "In", "Ga", "As", "As", "In", "Ga", "As", "As", "In", "Ga", "As", "As", "In", "Ga", "As", "As", "In", "Ga", "As", "As", "In", "Ga", "As", "As", "In", "Ga", "As", "As", "In", "Ga", "As", "As", "In", "Ga", "As", "As", "In", "Ga", "As", "As", "In", "Ga", "As", "As", "In", "Ga", "As", "As", "In", "Ga", "As", "As", "In", "Ga", "As", "As", "In", "Ga", "As", "As", "In", "Ga", "As", "As", "In", "Ga", "As", "As", "In", "Ga", "As", "As", "In", "Ga", "As", "As", "In", "Ga", "As", "As", "In", "Ga", "As", "As", "In", "Ga", "As", "As", "In", "Ga", "As", "As", "In", "Ga", "As", "As", "In", "Ga", "As", "As"], "cell": [[12.4592, 0.0, 11.8422], [0.0, 12.4592, 11.8422], [-12.4592, 0.0, 11.8422]], "positions": [[-8.31, 0.13, 11.94], [-4.15, -4.1, 11.87], [-8.14, 2.09, 13.62], [-6.26, 0.16, 15.89], [-8.33, 4.03, 11.92], [-6.24, 6.16, 14.85], [-8.3, 6.21, 13.42], [-6.3, 3.97, 15.93], [-8.2, 4.19, 17.68], [-6.32, 6.4, 20.76], [-8.32, 6.24, 19.35], [-6.32, 4.15, 22.11], [-8.31, 8.34, 17.77], [-6.22, 10.43, 20.79], [-8.28, 10.39, 19.4], [-6.13, 8.37, 22.22], [-4.15, 0.02, 5.93], [-2.06, 2.08, 8.89], [-4.16, 2.08, 7.54], [-2.1, 0.01, 10.25], [-4.13, 0.09, 11.93], [-2.13, 2.05, 14.65], [-4.33, 2.05, 13.62], [-2.06, -0.02, 16.09], [-4.28, -0.25, 17.46], [-1.99, 1.91, 20.67], [-4.17, 1.92, 19.23], [-2.06, -0.06, 22.11], [-4.14, 4.0, 11.93], [-2.1, 6.21, 14.76], [-4.18, 6.19, 13.43], [-2.04, 4.12, 16.11], [-4.27, 4.19, 17.45], [-2.0, 6.39, 20.76], [-4.15, 6.38, 19.31], [-2.01, 4.15, 22.11], [-4.15, 8.27, 11.85], [-2.07, 10.41, 14.78], [-4.15, 10.38, 13.43], [-2.04, 8.31, 16.12], [-4.17, 8.5, 17.59], [-2.08, 10.4, 20.76], [-4.16, 10.39, 19.39], [-2.17, 8.37, 22.22], [-4.16, 4.12, 20.59], [-2.1, 10.35, 26.58], [-4.17, 10.31, 25.2], [-2.08, 8.31, 28.01], [0.04, 0.0, 0.0], [2.15, 2.07, 2.88], [-0.02, 2.04, 1.63], [2.08, 0.01, 4.32], [0.02, 0.0, 5.92], [2.09, 2.05, 8.82], [-0.01, 2.09, 7.5], [2.07, 0.0, 10.22], [0.0, 0.0, 11.82], [2.07, 2.07, 14.82], [0.03, 2.07, 13.43], [2.09, -0.01, 16.18], [-0.03, -0.05, 17.72], [2.09, 2.05, 20.72], [0.04, 2.05, 19.31], [2.11, 0.0, 22.1], [0.02, 4.16, 5.89], [2.07, 6.25, 8.87], [0.0, 6.22, 7.51], [2.08, 4.14, 10.2], [0.0, 4.14, 11.82], [2.06, 6.23, 14.82], [0.0, 6.22, 13.42], [2.07, 4.15, 16.18], [-0.03, 4.16, 17.76], [2.09, 6.24, 20.73], [0.01, 6.25, 19.36], [2.09, 4.15, 22.06], [0.16, 4.14, 23.81], [2.12, 6.22, 26.66], [0.01, 6.26, 25.31], [2.09, 4.14, 28.01], [0.01, 8.31, 11.84], [2.1, 10.4, 14.81], [0.02, 10.38, 13.44], [2.08, 8.31, 16.17], [0.01, 8.33, 17.76], [2.08, 10.38, 20.71], [-0.01, 10.38, 19.38], [2.07, 8.31, 22.08], [0.01, 8.32, 23.69], [2.08, 10.38, 26.65], [0.02, 10.39, 25.28], [2.08, 8.31, 28.01], [0.0, 8.3, 29.6], [2.09, 10.39, 32.57], [0.01, 10.37, 31.2], [2.09, 8.31, 33.93], [4.28, -0.07, 5.79], [6.1, 1.92, 8.83], [4.12, 2.05, 7.4], [6.22, -0.06, 10.26], [4.12, -0.02, 11.83], [6.23, 2.08, 14.83], [4.16, 2.04, 13.46], [6.23, 0.0, 16.18], [4.16, 0.0, 17.79], [6.23, 2.08, 20.77], [4.17, 2.09, 19.37], [6.23, 0.03, 22.15], [3.99, 4.16, 11.96], [6.24, 6.25, 14.8], [4.15, 6.27, 13.46], [6.24, 4.17, 16.16], [4.16, 4.16, 17.76], [6.23, 6.19, 20.76], [4.17, 6.22, 19.37], [6.23, 4.14, 22.15], [4.15, 8.36, 11.86], [6.23, 10.4, 14.84], [4.15, 10.41, 13.44], [6.23, 8.3, 16.16], [4.16, 8.29, 17.77], [6.21, 10.33, 20.7], [4.15, 10.39, 19.34], [6.23, 8.29, 22.09], [4.15, 8.28, 23.69], [6.22, 10.41, 26.62], [4.14, 10.37, 25.27], [6.18, 8.32, 27.96], [8.3, -0.01, 11.84], [10.38, 2.08, 14.83], [8.3, 2.06, 13.46], [10.38, 0.0, 16.17], [8.3, 4.19, 11.98], [10.37, 6.26, 14.8], [8.3, 6.38, 13.38], [10.37, 4.17, 16.15], [8.31, 4.15, 17.78], [10.39, 6.21, 20.73], [8.3, 6.22, 19.38], [10.36, 4.15, 22.1], [8.3, 8.29, 17.77], [10.39, 10.34, 20.71], [8.31, 10.4, 19.36], [10.38, 8.29, 22.09]]}}, "notes_on_the_results": {"doubts": ["At 29.7 eV the interstitial went so far that it ends nearer a periodic image of its vacancy than the vacancy itself."]}, "run_times": ["r²SCAN relaxation of the crystal's own cell in VASP (4 atoms): 435 s on 16 vCPUs (Intel Xeon).", "r²SCAN relaxation in VASP (144 atoms): 983 s on 32 vCPUs (AMD EPYC).", "a leg of a r²SCAN trajectory in VASP, 55 runs (144 atoms): 433 to 3,917 s each on 32 vCPUs (AMD EPYC, Intel Xeon).", "r²SCAN relaxation after a trajectory, in VASP (144 atoms): 399 s on 32 vCPUs (AMD EPYC).", "single points in VASP (r²SCAN, PBEsol, RPBE), 3 runs (144 atoms): 370 to 611 s each on 32 vCPUs (AMD EPYC, Intel Xeon).", "single point in VASP (r²SCAN), 4 runs (144 atoms): 520 to 1,913 s each on 32 vCPUs (AMD EPYC, Intel Xeon).", "single points in VASP (r²SCAN, HSE06), 3 runs (144 atoms): 6,201 to 8,226 s each on 32 vCPUs (AMD EPYC, Intel Xeon).", "r²SCAN single point in VASP, with Bader's charges by critic2 (144 atoms): 457 s on 32 vCPUs (Intel Xeon)."]}